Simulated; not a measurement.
{"formula": "InAl2F9", "space_group": "P321", "property": "dielectric response", "method": {"name": "r²SCAN perturbation theory, at 0 K", "program": "dft", "known_error": "In our tests against measurements, in r²SCAN, electronic permittivities of main-group and closed-shell compounds were typically 4% too high (65 crystals), and static ones under 20 were 4% off (85, mostly measured at room temperature)."}, "notes": ["The indices and the reflectance, at normal incidence, hold well below the gap and above the vibrations, and the polarisability is by Clausius and Mossotti's relation. A single permittivity is a mean over directions, and the single index and the reflectance follow from the mean electronic permittivity. The principal indices are listed lowest first, and the birefringence is their spread.", "Tensors have x along a and y in the plane of a and b, and a Born tensor is that of the atom at its site's listed position, with a row for each direction of the field. An element's sites are numbered in the structure's order.", "The listed frequencies are harmonic, at Γ and transverse, with each degenerate set given once. Stability away from Γ wasn't calculated.", "The static permittivity is for a cell that keeps its shape, so it leaves out any part from a piezoelectric strain.", "The remaining notes are on the crystal's structure and ground state.", "The gap of a halide in r²SCAN is typically 25 to 35% too narrow, by our tests."], "structure": {"cell": {"a": 5, "c": 6.775}, "sites": [["In", "1a", 0, 0, 0], ["Al", "2d", "1/3", "2/3", 0.351], ["F", "3f", 0.5864, 0, 0.5], ["F", "6g", 0.0761, 0.352, 0.1933]], "relaxed_in": "r²SCAN", "starting_structure": "a calculated one, made by putting other elements into a structure from the Materials Project or the Crystallography Open Database and relaxing it with the learned potential PET-OMat"}, "values": {"static_permittivity": 5.05, "electronic_permittivity": 2.02, "ionic_permittivity": 3.03, "refractive_index": 1.42, "principal_refractive_indices": [1.416, 1.416, 1.432], "birefringence": 0.016, "reflectance_below_the_gap": 0.03, "electronic_polarisability_Å3_per_formula_unit": 8.89, "static_permittivity_tensor": [[4.96, 0, 0], [0, 4.96, 0], [0, 0, 5.23]], "electronic_permittivity_tensor": [[2.01, 0, 0], [0, 2.01, 0], [0, 0, 2.05]], "born_charges_e": [{"site": "In", "mean": 3.13, "tensor": [[3.06, 0, 0], [0, 3.06, 0], [0, 0, 3.27]]}, {"site": "Al", "mean": 3.06, "tensor": [[3.01, -0.21, 0], [0.21, 3.01, 0], [0, 0, 3.15]]}, {"site": "F1", "mean": -1.02, "tensor": [[-0.75, 0, 0], [0, -1.25, -0.38], [0, -0.45, -1.07]]}, {"site": "F2", "mean": -1.03, "tensor": [[-0.73, 0.02, 0], [-0.04, -1.3, -0.49], [-0.02, -0.44, -1.06]]}], "infrared_active_frequencies_cm-1": [107, 134, 155, 187, 235, 261, 278, 321, 344, 394, 414, 445, 487, 556, 612, 615, 680], "permittivity_that_each_adds": [0.0, 0.1, 0.2, 0.67, 0.06, 0.43, 0.2, 0.07, 0.04, 0.36, 0.07, 0.03, 0.04, 0.05, 0.27, 0.43, 0.02], "other_optical_frequencies_cm-1": [186, 242, 304, 478, 714], "highest_polar_longitudinal_frequency_cm-1": 759}, "ground_state": {"method": "r²SCAN", "program": "dft", "energy_above_hull_meV_per_atom": 28, "magnetic_order": "none"}, "notes_on_the_results": {"notes": ["Of the 3.03 that the ions add to the mean permittivity, 0.67 comes from the vibration at 187 cm⁻¹ (kinetic energy 52% F and 45% In), 0.43 from that at 261 cm⁻¹ (69% F and 30% In) and 0.43 from that at 615 cm⁻¹ (75% F and 25% Al). The lowest vibration that adds 0.1 or more is at 134 cm⁻¹ (99% F), and adds 0.10. The polar vibrations' mean frequency, weighted by what each adds and taken over inverse squares, is 248 cm⁻¹.", "The lowest optical vibration's kinetic energy is 95% F, and the highest one's 70% F and 30% Al."]}, "run_times": {"this_property": ["r²SCAN DFPT Γ-point phonons, permittivity and Born charges with their ground state (12 atoms, 100 k-points, further k-points of its own for the field's response): 20 s on 16 vCPUs (AMD EPYC)."]}}